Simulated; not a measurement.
{"film": "amorphous Ga–Zn oxide (Ga:Zn = 5:1)", "defect": "one added H", "method": "Plane-wave PAW DFT in VASP 6.6.1, with the potentials In_d, Ga_d_GW, Zn, O and H, at 450 eV, in a periodic amorphous cell of about 72 metal atoms, made self-consistent at the one k-point (¼, ¼, ¼). Each run begins with a rough one in PBEsol, which in a charged cell gives a BRMIX warning, as it starts from neutral atoms. Every run is a single point at a structure that r²SCAN relaxed in our DFT code, in a cell that a learned potential had quenched. A defect's structure is a minimum from a search about one site. It needn't be the lowest there, nor its charge the stable one. The cell has one defect for about 100 O, and a uniform background cancels any charge. Its O are matched to the perfect film's by the least movement, which also names any vacant site, and a distance from the defect is from the nearest of that site and its H. r²SCAN and LAK are meta-GGAs, and HSE06 is a screened hybrid. A quadrupole coupling, as NMR sees it, is C_Q = eQV_zz/h, where V_zz is the largest principal value in size of the electric field gradient at the nucleus, with the atoms at rest and no spin. η is that tensor's asymmetry, from 0 to 1, and near 1 the sign of C_Q means little. Q is 2.85783 for ²H, −25.58 for ¹⁷O, 772 for ¹¹⁵In, 107 for ⁷¹Ga and 122 for ⁶⁷Zn, in mb (Pyykkö, Mol. Phys. 116, 1328, 2018), the last good to 8%. The cores are frozen, so their polarisation is left out. The atoms described are any H, any hydroxyl's O, the nearest metal to any H on metal and, where electrons are trapped, the nearby metal or pair of metals whose spheres gain most s electrons in r²SCAN. Beside an H, those must also match the metals that hold the electrons in our DFT code. If that leaves no O or no metal, the most changed one is added, which is that within 4 Å whose 1s level the defect moves most, up or down. In, Ga and Zn count as bonded to O within 2.65, 2.35 and 2.5 Å, and to H within 2.45, 2.2 and 2.25, and H to O within 1.3.", "film's_making": "The film is modelled by 8 cubic, periodic and stoichiometric cells of 174 atoms, with no surface and no hydrogen of their own. A learned potential cooled each from a melt, at 10 K/ps from 1,900 to 700 K, at no pressure. r²SCAN relaxed the cells to zero pressure, though a cube keeps a shear stress of about 1 GPa, and aged them: it put a vacancy (neutral, and +2) or a proton at each O, or a hydride beside each metal atom, relaxed, undid that and relaxed again, and kept any form that was over 0.04 eV lower with no O–O or metal–metal bond. A wider search can still find lower ones. A sputtered or ALD film isn't made so, and its structure may differ.", "known_errors": "Against PySCF's r²SCAN with all electrons in 11 small molecules, the gradients at In, Ga and Zn were on average 10 to 12% too small with the usual potentials, and 2 to 4% with semicore ones, which free the next s and p shells. With either they were about 4% too small at O, and 3% too large at H. In four cells of amorphous InGaZnO₄, semicore potentials raised In's by 10%, Ga's by 9% and Zn's by 4%. No value here is corrected for that. In five defects' cells with the usual potentials, a cutoff of 600 eV or four k-points moved an element's in r²SCAN by under 1% on average. No larger cell was tried, and no second code has repeated a film.", "lab_check": "Against seven measured couplings of Zn, Ga and O in crystalline oxides and hydroxides, r²SCAN's median miss was 20%, which misses our bar of 15%, LAK's 20% and HSE06's 18%. r²SCAN's were 20 to 26% too small at three Ga, 43% at the one Zn, and up to 17% too large at three O. With semicore potentials, which we tried afterwards, its median miss was 18%. We found none at In or H, or in a film.", "series": "Quadrupole couplings: added H atoms in amorphous Ga–Zn oxide (Ga:Zn = 5:1)", "cell": {"name": "cell 7, site 167", "atoms_with_no_defect": "Ga60 Zn12 O102", "side_Å": 12.86, "film's_density_g/cm³": 5.2}, "charge": "−1", "hydrogen_is": "a hydroxyl", "atoms_within_4_Å_of_the_defect_or_described_below,_by_their_numbers_in_this_cell,_xyz_in_Å": "H 174: 0.00 0.00 0.00; O 143: -0.05 0.09 -1.00; O 118: -0.37 -0.31 1.54; Ga 25: -1.87 0.40 -1.38; Ga 27: 1.35 -0.91 1.86; Ga 42: 1.50 -0.37 -1.99; Ga 58: -1.53 -1.82 1.05; Zn 60: -1.75 1.33 1.40; O 167: -2.66 -0.40 0.37; O 169: -2.07 2.00 -0.48; Zn 68: -0.45 -2.84 -0.95; O 163: 2.58 0.43 1.61; O 170: 1.21 -2.16 -1.93; O 138: 2.36 -2.06 0.80; O 80: 3.10 0.11 -1.21; O 99: 1.20 2.69 -2.24; O 160: -1.50 1.11 -3.22; O 137: -2.91 -0.81 -2.33; O 77: 1.20 0.36 -3.64; O 95: -1.03 3.14 2.04; Ga 57: 3.88 -0.59 0.61", "about_this_form": ["Its H is bonded as at charge +1, and metals nearby trap the two further electrons. Except in Ga-rich films with no In, such forms nearly always lie over their site's form at +1 in HSE06, even with the Fermi level at the conduction edge.", "The film doesn't go back once this defect is undone, so its changes include a lasting rearrangement."], "nuclei": [{"nucleus": "²H of atom 174", "is": "a hydroxyl's H", "neighbours_(and_how_many_O_each_metal_has)": "nearest O at 1.001 and 1.61 Å; its O has Ga at 1.89 Å (5 O), Ga at 1.89 Å (4 O)", "C_Q_MHz": {"r²SCAN": 0.185, "LAK": 0.181, "HSE06": 0.185}, "η": {"r²SCAN": 0.17, "LAK": 0.17, "HSE06": 0.17}}, {"nucleus": "¹⁷O of atom 143", "is": "a hydroxyl's O", "neighbours_(and_how_many_O_each_metal_has)": "Ga at 1.89 Å (5 O), Ga at 1.89 Å (4 O); H at 1.001 Å", "from_the_defect_Å": 1.0, "in_the_perfect_film": "Ga at 1.81 Å (4 O), Ga at 1.83 Å (4 O), Zn at 2.27 Å (5 O)", "moved_from_there_Å": 0.39, "in_the_perfect_film_in_r²SCAN": {"C_Q_MHz": -4.65, "η": 0.92}, "C_Q_MHz": {"r²SCAN": 7.08, "LAK": 6.92, "HSE06": 7.22}, "η": {"r²SCAN": 0.26, "LAK": 0.35, "HSE06": 0.24}}, {"nucleus": "⁷¹Ga of atom 58", "is": "a metal with a share of the trapped electrons", "neighbours": "O at 1.94, 1.96 and 1.99 Å; nearest metal Zn at 2.49 Å", "from_the_defect_Å": 2.6, "in_the_perfect_film": "O at 1.83, 1.83, 1.84 and 1.87 Å; nearest metal Zn at 2.92 Å", "moved_from_there_Å": 0.52, "s_electrons_gained_in_r²SCAN": 0.15, "in_the_perfect_film_in_r²SCAN": {"C_Q_MHz": -11.1, "η": 0.53}, "C_Q_MHz": {"r²SCAN": -28.4, "LAK": -29.7, "HSE06": -29.6}, "η": {"r²SCAN": 0.27, "LAK": 0.26, "HSE06": 0.27}}, {"nucleus": "⁶⁷Zn of atom 68", "is": "a metal with a share of the trapped electrons", "neighbours": "O at 1.94, 2.05 and 2.31 Å; nearest metal Ga at 2.49 Å", "from_the_defect_Å": 3.03, "in_the_perfect_film": "O at 1.91, 1.97, 1.99, 2.27 and 2.39 Å; nearest metal Ga at 2.86 Å", "moved_from_there_Å": 0.74, "s_electrons_gained_in_r²SCAN": 0.09, "in_the_perfect_film_in_r²SCAN": {"C_Q_MHz": -25.3, "η": 0.93}, "C_Q_MHz": {"r²SCAN": 30.3, "LAK": 31.2, "HSE06": 31.3}, "η": {"r²SCAN": 0.57, "LAK": 0.59, "HSE06": 0.6}}], "other_atoms_within_4_Å": {"columns": "the atom (and its neighbours), its distance from the defect in Å, C_Q in MHz in the perfect film in r²SCAN, the same here in r²SCAN, LAK and HSE06, and η here in r²SCAN", "rows": ["O 118 (Ga2Zn) 1.61 5.73 4.17 4.00 4.27 0.74", "Ga 25 (5 O, was 4 O) 2.36 28.3 -22.2 -22.4 -23.1 0.35", "Ga 27 (4 O) 2.48 -13.0 13.0 13.0 13.4 0.93", "Ga 42 (4 O) 2.52 -9.5 17.0 17.1 17.6 0.16", "Zn 60 (5 O) 2.60 25.4 18.7 19.0 18.7 0.40", "O 167 (Ga3Zn, was Ga2Zn) 2.72 3.95 2.79 2.67 2.92 0.99", "O 169 (Ga2Zn) 2.92 5.30 4.93 4.58 5.13 0.43", "O 163 (Ga2Zn) 3.07 6.35 4.96 4.66 5.13 0.46", "O 170 (Ga2Zn) 3.14 4.89 6.02 5.62 6.19 0.40", "O 138 (Ga3, was Ga2Zn) 3.23 5.43 5.70 5.43 5.82 0.45", "O 80 (Ga3) 3.33 5.16 5.15 4.78 5.34 0.62", "O 99 (Ga2, was Ga3) 3.70 6.21 -6.43 -6.00 -6.70 0.27", "O 160 (Ga3) 3.72 6.32 5.77 5.41 5.92 0.58", "O 137 (Ga3) 3.81 5.19 5.22 4.87 5.40 0.18", "O 77 (Ga3) 3.85 6.56 5.91 5.45 6.14 0.39", "O 95 (Ga2Zn) 3.89 6.02 5.89 5.53 6.04 0.72", "Ga 57 (6 O, was 5 O) 3.97 -22.4 -16.6 -16.9 -17.1 0.48"]}, "run_times": ["r²SCAN ground state, with core levels and field gradients, in VASP, 2 runs (174 to 175 atoms): 545 to 826 s each on 16 vCPUs (AMD EPYC, Intel Xeon).", "LAK ground state, with core levels and field gradients, in VASP (175 atoms): 654 s on 16 vCPUs (AMD EPYC).", "HSE06 ground state, with core levels and field gradients, in VASP (175 atoms): 3,244 s on 16 vCPUs (Intel Xeon)."]}